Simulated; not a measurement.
{"formula": "Ti2O3", "space_group": "R-3c", "property": "the elastic constants, and the bulk, shear and Young's moduli, in HSE06+D3", "method": {"name": "small strains in HSE06, starting from the crystal as relaxed in HSE06+D3", "program": "dft", "run_in": "HSE06+D3", "as_run": ["The DFT code strained the relaxed crystal in HSE06+D3. Its stresses aren't corrected for its coarse k-mesh, since r²SCAN may not hold this insulator's state."], "in_general": "The crystal is relaxed in HSE06, with D3 dispersion if its ground state is in HSE06+D3 or has layers, chains or molecules, and strained slightly along each independent direction, in its magnetic order. Each cell's atoms are relaxed on a coarse k-mesh, and r²SCAN's change of stress on a fine one corrects for that, except in magnetic, correlated or nearly gapless insulators. The moduli are Hill's means at 0 K. The DFT code relaxes the crystal and each strained cell's atoms, and gives the stresses. Our own scripts combine them and fit the constants."}, "notes": ["The DFT code strained the relaxed crystal in HSE06+D3. Its stresses aren't corrected for its coarse k-mesh, since r²SCAN may not hold this insulator's state."], "values": {"bulk_modulus_in_HSE06+D3_in_GPa": 213, "shear_modulus_in_HSE06+D3_in_GPa": 89, "Young's_modulus_in_HSE06+D3_in_GPa": 235}, "structure": {"cell": {"a": 5.145, "c": 13.4}, "sites": [["Ti", "12c", 0, 0, 0.1534], ["O", "18e", 0.3117, 0, 0.25]], "relaxed_in": "HSE06+D3", "starting_structure": "a measured one from the Crystallography Open Database"}, "notes_on_the_results": {"notes": ["Elastic constants in GPa (atoms relaxed under strains of about 1%, x along a and y in the plane of a and b, averaged over magnetic domains): C₁₁ = 353, C₁₂ = 146, C₁₃ = 154, C₃₃ = 303, C₄₄ = 80.5, C₁₄ = −2.9.", "A polycrystal, by Hill's mean: bulk modulus 213 GPa, shear modulus 89.3 GPa, Young's modulus 235 GPa, Poisson's ratio 0.32."]}, "run_times": {"this_calculation": ["HSE06+D3 relaxation in a fixed cell for the elastic constants, 9 runs (20 atoms, 75 k-points, spin-polarised): from 16 min (3 steps) to 62 min (6 steps) on 16 vCPUs, summing to 6.2 h."]}}